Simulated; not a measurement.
{"formula": "Ba6Bi2Te3O18", "space_group": "Immm", "property": "surface energy and band edges", "of": {"face": "(0 1 1)", "termination": "Ba, with O at 0.14 Å and 2 O at 1.34 Å beneath it as cut"}, "method": {"name": "r²SCAN on a slab, with HSE06 for the band edges that are marked so", "program": "dft", "known_error": "In our tests on ten faces, ionisation energies were on average 0.4 eV off in HSE06 and 0.8 in r²SCAN, and up to 1.1 and 1.7 too low (MgO), and seven faces' affinities 0.3 and 0.4 eV off on average, and up to 0.9 and 1.2; the surface energy is untested."}, "notes": ["The band edges are the crystal's own, and leave out the face's states in the gap.", "The cut isn't flat, but goes round some atoms.", "The cut breaks 30.0 Ba–O (2.79 to 3.24 Å) and 3.3 Bi–O (2.30 Å) bonds per nm², for the two new faces together.", "The slab is bare and stoichiometric. A learned potential (PET-OMat) chose its cut and starting positions, from which r²SCAN relaxed it, with its middle held. A reconstruction may have been missed.", "The remaining notes are on the crystal's structure and ground state.", "With spin–orbit coupling a gap in r²SCAN is usually too narrow, so it needn't be nearer the real one than the gap without."], "structure": {"cell": {"a": 6.003, "b": 8.519, "c": 18.053}, "sites": [["Ba", "4g", 0, 0.2776, 0], ["Ba", "8l", 0, 0.2329, 0.3467], ["Bi", "4i", 0, 0, 0.1664], ["Te", "2b", 0, 0.5, 0.5], ["Te", "4j", 0.5, 0, 0.3314], ["O", "4h", 0, 0.278, 0.5], ["O", "8l", 0, 0.2699, 0.1685], ["O", "8m", 0.2699, 0, 0.0771], ["O", "8m", 0.2713, 0, 0.2555], ["O", "8m", 0.275, 0, 0.4058]], "relaxed_in": "r²SCAN", "starting_structure": "a calculated one from the Materials Project", "slab": {"atoms": 87, "thickness_A": 23.1, "surface_cell": {"a": 6.0, "b": 10.42, "gamma": 73.3}}}, "values": {"surface_energy_J_per_m2": 0.81, "ionisation_energy_eV": 3.94, "electron_affinity_eV": 1.35, "ionisation_energy_hse06_eV": 4.27, "electron_affinity_hse06_eV": 1.12, "gap_at_face_eV": 2.38, "empty_surface_states_below_conduction_bottom_eV": 0.21, "tensile_surface_stress_averaged_over_directions_N_per_m": 1.1, "outer_atoms_move_out_from_slab_middle_A": {"Ba": -0.3}}, "ground_state": {"method": "r²SCAN", "program": "dft", "energy_above_hull_meV_per_atom": 0, "magnetic_order": "none"}, "notes_on_the_results": {"notes": ["The values leave out spin–orbit coupling, which takes the crystal's gap from 2.60 to 2.30 eV, and can move both band edges.", "The remaining notes are on the crystal's structure and ground state.", "Without spin–orbit coupling, a wide gap in r²SCAN of an oxide of Bi is typically within about 10% of the measured edge of absorption."]}, "run_times": {"this_property": ["The learned potential PET-OMat, first guess at the structure, which DFT may not use (29 atoms): 12 s on 4 vCPUs (AMD EPYC).", "The learned potential PET-OMat, screening and relaxations of candidate slabs, 3 runs (at most 128 atoms): from 3.2 min (1 face) to 19 min (14 faces) on 16 vCPUs (AMD EPYC), summing to 30 min.", "r²SCAN relaxation in a fixed cell, 6 runs (cell with vacuum): from 28 s (58 atoms, 6 k-points, 7 steps) to 4.6 min (145 atoms, 4 k-points, 7 steps) on 16 vCPUs (Intel Xeon), summing to 9.9 min.", "r²SCAN single point, 7 runs (cell with vacuum): from 29 s (58 atoms, 4 k-points) to 3.1 min (145 atoms, 4 k-points) on 16 vCPUs (Intel Xeon), summing to 8.7 min.", "r²SCAN single point, 4 runs: from 44 s (29 atoms, 20 k-points) to 77 s (29 atoms, 32 k-points) on 4 vCPUs (Intel Xeon), summing to 3.9 min.", "r²SCAN single point with band energies, 3 runs (cell with vacuum): from 1.9 min (87 atoms, 12 k-points, bands at 16 k-points) to 8.5 min (145 atoms, 4 k-points, bands at 14 k-points) on 16 vCPUs, summing to 12 min.", "r²SCAN single point with band energies, 2 runs (29 atoms, bands at 1 k-point): 18 s (16 k-points) and 29 s (32 k-points) on 4 vCPUs (Intel Xeon).", "HSE06 single point with band energies (29 atoms, 32 k-points, bands at 3 k-points): 82 s on 16 vCPUs (Intel Xeon).", "HSE06 single point, 2 runs (58 atoms, 4 k-points, cell with vacuum): 78 s to 2.0 min each on 16 vCPUs (Intel Xeon).", "Together these used 18 vCPU-hours.", "These runs were for 3 cuts of its faces together."]}}